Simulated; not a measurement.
{"material": "amorphous SiO₂/largely crystalline HfO₂ with an oxide layer of W, at 3.6×10¹⁴ cations/cm²", "family": "thinner and thicker dipole layers between amorphous silica and largely crystalline hafnia", "design": {"dopant": "W", "codopant": null, "share": 50, "cations": 4}, "added_cations_1e14_per_cm2": {"W": 3.63}, "method": "Learned potentials made this structure. NEP89 quenched the two films, and PET-MAD relaxed them, and then, with every mass set to 25 u, melted the middle of the stack at 5000 K, held it at 3200 K for 4.5 ps, cooled it to 1400 K in 9 ps and then to 100 K, and relaxed it. r²SCAN at 500 eV (PAW, Γ point, dipole correction) then relaxed it for up to 12 steps, towards 0.12 eV/Å. Atoms tagged 0 stayed where the potentials put them, and those tagged 2 moved as one body. The undoped stacks' and crystalline oxides' values were calculated beforehand in the DFT code, with the same PAW files. A threshold shift is the vacuum step of a blank, which is the same stack with a layer of HfO₂, less this stack's. The blank's layer has as many cations as this one. What HSE06 adds to the blank is taken from a blank with eight. No cell was tested for whether bonds still join the silica to the hafnia.", "check_against_measurements": "At this dose the method failed its check. With La, Al and Y, mean shifts from the blank were 0.165 V off, where predicting no shift gives 0.166, though the three came out in the measured order. From the stack with no layer, which wasn't the check's zero, they were 0.05 V off. The measured values were interpolated or scaled from other doses, and the other elements and quantities are unchecked at this one. No measured shift was compared for W.", "limits": "There is no silicon channel, gate metal or fixed charge, and the layer was put at the interface by hand. The potentials have no explicit long-range electrostatics. PET-MAD's energies favour large dipoles more than r²SCAN's do, so it probably exaggerates differences between layers. The slab's free faces can set its gap. The melt's height is fixed by an assumed volume for each oxide, which the added thickness mostly repeats.", "note": "This is one small glass. Its step scatters from glass to glass by 0.6 to 1.2 V, depending on the layer, so only the mean of many is a prediction. A state's shares are as the DFT code divides it among the atoms, and another division would give other shares.", "zero_of_the_shifts": "The blank only adds HfO₂ to HfO₂, which should shift nothing, yet its vacuum step lies 0.21 ± 0.05 V from that of the stack with no layer, for an unknown cause. So the zero of these shifts is unsure by about that much, and those from the blank were mostly more negative than the measured ones. This layer's mean shift is negative from the blank and positive from the stack with no layer, so the calculation doesn't show which way it moves a threshold.", "threshold_shift_of_all_cells_V": {"mean": -0.189, "standard_error": 0.075, "cells": 126, "mean_from_the_stack_with_no_layer": 0.023}, "r2SCAN": {"vacuum_step_hafnia_less_silica_eV": -1.183, "slab_gap_eV": 2.497, "highest_filled_state_shares": {"O": 0.96, "Si": 0.0, "Hf": 0.04, "W": 0.0}, "lowest_empty_state_shares": {"O": 0.39, "Si": 0.02, "Hf": 0.01, "W": 0.58}, "threshold_shift_V": -0.71, "largest_force_left_eV_per_angstrom": 0.105, "dopants": {"W": {"effective_coordination_number": 4.51, "oxygen_bond_angstrom": 1.838, "share_of_its_oxygens_on_Si": 0.22, "share_of_its_oxygens_on_Hf": 0.67}}, "Si_O_Si_bridges": 42, "oxygens_on_one_Si": 12, "O_O_bonds": 0}, "structure_from_the_learned_potentials": {"cell_angstrom": [10.5, 10.5, 28.0], "elements": "O O O Si O Si O Si O O O Si Si O Si O Si O O Si O O O Si Si O O O Si Si O Si O Si O Si O Si O Si O O Si O Si O O O O Si O O O O O O O O O O Si O Si O Si O O O O O Si O O O O O Hf O Hf Hf Hf Hf O O O O Hf O O Hf O O Hf O O Hf O O Hf O O O Hf O O O O Hf O Hf Hf O O O Hf O Hf O Hf O Hf O O Hf O O O O O O O O O O Hf Hf O Hf O Hf O O Hf O O O O O W W W O O O O O O W O O", "tags": "0001011001011100000101101101110001101010100110110100101011000011010100011111211122112121222222122211211121212212221112121112222121121121221221121111111111111111", "positions_angstrom": [[5.747, 2.725, 7.361], [1.735, 3.892, 5.392], [0.318, 4.396, 7.539], [6.41, 2.941, 8.83], [6.294, 5.914, 7.221], [3.604, 5.176, 12.525], [2.112, 4.718, 12.029], [0.259, 4.372, 5.911], [9.318, 0.576, 5.13], [7.0, 2.916, 13.165], [5.131, 6.697, 5.125], [9.639, 7.57, 10.293], [0.465, 5.172, 8.969], [0.958, 2.14, 11.81], [8.843, 1.992, 5.791], [10.344, 5.91, 5.508], [7.461, 5.685, 8.323], [9.013, 8.357, 5.77], [1.593, 8.544, 7.494], [6.942, 8.807, 10.467], [6.5, 4.325, 5.17], [5.788, 9.057, 9.358], [10.243, 10.315, 12.303], [5.953, 2.95, 5.772], [1.744, 7.889, 8.965], [6.348, 7.796, 11.588], [3.918, 0.04, 8.357], [5.773, 3.75, 15.296], [5.866, 2.205, 15.914], [4.327, 8.987, 8.685], [9.634, 3.344, 5.301], [9.035, 6.769, 5.972], [1.346, 0.962, 8.163], [1.682, 3.417, 11.125], [4.446, 3.771, 12.518], [6.416, 5.857, 5.592], [0.489, 8.353, 9.883], [2.049, 9.017, 6.012], [7.067, 1.644, 9.49], [10.226, 0.905, 8.194], [6.728, 6.168, 9.723], [4.352, 7.884, 7.464], [3.193, 3.701, 6.12], [1.666, 6.264, 8.836], [6.018, 6.274, 11.185], [0.735, 9.336, 5.154], [3.129, 8.396, 9.635], [4.416, 6.033, 11.364], [9.304, 1.963, 7.36], [4.476, 2.829, 11.164], [8.743, 6.346, 7.545], [9.842, 10.011, 7.467], [0.659, 9.369, 17.63], [4.4, 3.028, 5.207], [8.306, 8.273, 9.725], [3.531, 5.275, 6.601], [5.413, 3.518, 10.006], [3.02, 2.789, 10.49], [7.236, 1.981, 5.456], [2.794, 10.474, 6.119], [9.833, 9.723, 5.867], [7.792, 6.409, 5.017], [10.172, 1.245, 11.389], [8.897, 2.021, 11.897], [3.943, 6.858, 6.227], [9.982, 0.898, 9.81], [7.516, 4.09, 8.64], [9.778, 6.018, 9.791], [2.828, 7.73, 5.414], [3.059, 2.506, 7.242], [2.815, 0.906, 7.472], [5.072, 1.439, 11.634], [7.312, 4.357, 18.307], [7.402, 10.052, 11.35], [0.862, 5.303, 18.739], [5.592, 2.786, 19.362], [0.516, 5.55, 22.553], [2.22, 8.01, 19.364], [4.348, 10.289, 15.892], [0.487, 7.212, 18.759], [2.267, 8.215, 21.448], [7.515, 5.551, 22.553], [8.955, 0.452, 18.575], [3.951, 10.011, 18.011], [7.516, 6.804, 20.969], [2.895, 7.574, 16.83], [9.265, 8.214, 21.451], [5.931, 8.162, 19.309], [7.513, 4.08, 21.165], [5.762, 2.964, 21.455], [0.514, 9.33, 21.165], [9.264, 4.403, 22.98], [7.516, 0.299, 22.559], [7.513, 1.553, 20.977], [8.1, 9.252, 13.962], [0.515, 0.298, 22.559], [5.77, 9.652, 22.98], [2.265, 4.401, 22.982], [1.687, 8.805, 15.63], [8.245, 9.585, 16.728], [7.518, 9.332, 21.162], [9.145, 7.148, 14.672], [7.479, 2.302, 18.688], [6.323, 0.422, 18.752], [5.76, 1.596, 22.931], [3.696, 5.854, 13.976], [2.263, 6.844, 22.92], [0.561, 3.389, 18.429], [5.765, 6.846, 22.922], [4.014, 5.551, 22.551], [3.998, 8.039, 18.495], [4.012, 4.078, 21.163], [9.263, 9.65, 22.983], [9.266, 1.594, 22.931], [4.421, 6.954, 15.485], [10.2, 4.305, 16.709], [7.06, 1.421, 11.451], [2.262, 1.591, 22.933], [7.557, 9.387, 18.666], [5.762, 4.405, 22.977], [7.469, 8.003, 15.537], [4.556, 1.896, 16.89], [2.416, 0.091, 15.779], [2.263, 2.961, 21.458], [0.515, 6.803, 20.967], [4.015, 6.804, 20.967], [2.267, 9.649, 22.978], [10.271, 9.973, 15.244], [9.267, 6.844, 22.925], [9.244, 8.149, 19.33], [0.89, 5.35, 14.458], [0.515, 1.551, 20.976], [2.382, 2.584, 19.084], [0.298, 6.988, 16.643], [9.263, 2.963, 21.456], [4.168, 1.472, 18.844], [4.012, 1.552, 20.975], [5.768, 8.215, 21.448], [7.731, 7.155, 17.372], [4.017, 0.298, 22.558], [4.02, 9.331, 21.164], [9.353, 2.975, 19.32], [6.715, 6.104, 18.643], [0.515, 4.078, 21.165], [0.72, 3.938, 9.96], [5.611, 0.976, 14.881], [7.26, 2.096, 16.713], [3.6, 8.644, 14.707], [6.884, 4.464, 13.954], [10.115, 5.654, 15.517], [9.975, 0.058, 17.022], [8.502, 4.67, 14.644], [9.496, 7.717, 11.939], [0.203, 1.68, 17.076], [6.783, 5.379, 12.333], [0.902, 8.251, 13.838], [6.324, 6.391, 14.844], [9.766, 8.885, 13.347], [4.974, 6.36, 17.635], [5.612, 8.637, 16.197]]}, "structure_after_r2SCAN": {"cell_angstrom": [10.5, 10.5, 28.0], "elements": "O O O Si O Si O Si O O O Si Si O Si O Si O O Si O O O Si Si O O O Si Si O Si O Si O Si O Si O Si O O Si O Si O O O O Si O O O O O O O O O O Si O Si O Si O O O O O Si O O O O O Hf O Hf Hf Hf Hf O O O O Hf O O Hf O O Hf O O Hf O O Hf O O O Hf O O O O Hf O Hf Hf O O O Hf O Hf O Hf O Hf O O Hf O O O O O O O O O O Hf Hf O Hf O Hf O O Hf O O O O O W W W O O O O O O W O O", "tags": "0001011001011100000101101101110001101010100110110100101011000011010100011111211122112121222222122211211121212212221112121112222121121121221221121111111111111111", "positions_angstrom": [[5.747, 2.725, 7.361], [1.735, 3.892, 5.392], [0.318, 4.396, 7.539], [6.452, 2.91, 8.805], [6.294, 5.914, 7.221], [3.619, 5.014, 12.437], [2.144, 4.579, 11.918], [0.259, 4.372, 5.911], [9.318, 0.576, 5.13], [6.994, 2.828, 12.98], [5.131, 6.697, 5.125], [9.618, 7.498, 10.224], [0.492, 5.123, 8.973], [1.005, 2.02, 11.76], [8.843, 1.992, 5.791], [10.344, 5.91, 5.508], [7.461, 5.685, 8.323], [9.013, 8.357, 5.77], [1.593, 8.544, 7.494], [6.937, 8.739, 10.431], [6.5, 4.325, 5.17], [5.774, 9.043, 9.35], [10.34, 10.158, 12.196], [5.953, 2.95, 5.772], [1.738, 7.861, 8.954], [6.312, 7.751, 11.565], [3.918, 0.04, 8.357], [5.828, 3.597, 15.146], [5.945, 2.02, 15.663], [4.311, 8.983, 8.686], [9.634, 3.344, 5.301], [9.035, 6.769, 5.972], [1.346, 0.962, 8.163], [1.71, 3.278, 11.035], [4.457, 3.611, 12.427], [6.416, 5.857, 5.592], [0.451, 8.308, 9.825], [2.049, 9.017, 6.012], [7.164, 1.62, 9.42], [10.226, 0.905, 8.194], [6.686, 6.158, 9.685], [4.352, 7.884, 7.464], [3.193, 3.701, 6.12], [1.683, 6.232, 8.851], [6.0, 6.226, 11.147], [0.735, 9.336, 5.154], [3.113, 8.386, 9.63], [4.414, 5.937, 11.327], [9.304, 1.963, 7.36], [4.491, 2.665, 11.081], [8.743, 6.346, 7.545], [9.842, 10.011, 7.467], [0.768, 9.191, 17.415], [4.4, 3.028, 5.207], [8.273, 8.179, 9.654], [3.531, 5.275, 6.601], [5.437, 3.422, 9.978], [3.041, 2.637, 10.392], [7.236, 1.981, 5.456], [2.794, 10.474, 6.119], [9.833, 9.723, 5.867], [7.792, 6.409, 5.017], [10.214, 1.122, 11.38], [8.946, 1.853, 11.963], [3.943, 6.858, 6.227], [9.973, 0.851, 9.796], [7.516, 4.09, 8.64], [9.778, 5.938, 9.76], [2.828, 7.73, 5.414], [3.059, 2.506, 7.242], [2.815, 0.906, 7.472], [5.108, 1.269, 11.49], [7.384, 4.144, 18.011], [7.464, 9.97, 11.288], [0.932, 5.097, 18.474], [5.685, 2.563, 19.094], [0.606, 5.296, 22.275], [2.301, 7.792, 19.109], [4.423, 10.116, 15.639], [0.574, 7.002, 18.495], [2.357, 7.961, 21.17], [7.604, 5.297, 22.275], [9.056, 0.226, 18.37], [4.009, 9.818, 17.763], [7.606, 6.549, 20.691], [2.963, 7.388, 16.628], [9.355, 7.96, 21.173], [6.019, 7.941, 19.053], [7.603, 3.825, 20.887], [5.852, 2.71, 21.177], [0.604, 9.076, 20.887], [9.353, 4.149, 22.702], [7.606, 0.045, 22.281], [7.603, 1.299, 20.699], [8.155, 9.143, 13.819], [0.605, 0.044, 22.281], [5.859, 9.398, 22.702], [2.355, 4.147, 22.704], [1.786, 8.61, 15.394], [8.351, 9.374, 16.519], [7.608, 9.078, 20.884], [9.213, 7.013, 14.488], [7.562, 2.096, 18.412], [6.403, 0.207, 18.463], [5.85, 1.341, 22.653], [3.7, 5.63, 13.908], [2.353, 6.589, 22.642], [0.649, 3.187, 18.179], [5.855, 6.592, 22.645], [4.104, 5.297, 22.273], [4.08, 7.854, 18.27], [4.101, 3.824, 20.885], [9.353, 9.396, 22.705], [9.356, 1.339, 22.653], [4.492, 6.762, 15.332], [10.338, 4.109, 16.451], [7.113, 1.338, 11.371], [2.352, 1.337, 22.656], [7.632, 9.171, 18.441], [5.852, 4.151, 22.699], [7.532, 7.851, 15.318], [4.65, 1.692, 16.641], [2.496, -0.09, 15.52], [2.353, 2.707, 21.18], [0.604, 6.548, 20.69], [4.105, 6.55, 20.689], [2.357, 9.395, 22.7], [10.362, 9.763, 15.029], [9.357, 6.59, 22.647], [9.326, 7.915, 19.062], [0.92, 5.171, 14.173], [0.604, 1.297, 20.698], [2.47, 2.377, 18.828], [0.404, 6.784, 16.392], [9.353, 2.709, 21.178], [4.239, 1.261, 18.582], [4.102, 1.298, 20.698], [5.858, 7.961, 21.17], [7.808, 6.945, 17.126], [4.107, 0.044, 22.28], [4.109, 9.077, 20.886], [9.433, 2.764, 19.041], [6.811, 5.884, 18.394], [0.605, 3.824, 20.888], [0.737, 3.839, 9.901], [5.675, 0.82, 14.604], [7.349, 1.873, 16.44], [3.685, 8.433, 14.502], [6.914, 4.357, 13.815], [10.183, 5.461, 15.275], [10.059, -0.143, 16.821], [8.561, 4.504, 14.469], [9.47, 7.585, 11.848], [0.262, 1.485, 16.836], [6.816, 5.288, 12.205], [0.992, 8.049, 13.624], [6.384, 6.218, 14.646], [9.838, 8.742, 13.247], [5.048, 6.16, 17.405], [5.687, 8.469, 16.001]]}, "run_times": ["melt and quench of 2 cells with the learned potential PET-MAD, 64 runs (160 atoms): 2,167 to 4,503 s each on 4 vCPUs (AMD EPYC, Intel Xeon).", "r²SCAN relaxation, 128 runs (160 atoms): 120 to 863 s each on 16 vCPUs (AMD EPYC, Intel Xeon).", "HSE06 single point, 4 runs (160 atoms): 440 to 1,287 s each on 16 vCPUs (AMD EPYC, Intel Xeon)."]}